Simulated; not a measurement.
{"material": "A free film of monoclinic (P2₁/c) Hf0.5Zr0.5O2 with (001) faces, 4 layers of cations thick, with its lattice free, bare", "series": ["A free film of monoclinic (P2₁/c) Hf0.5Zr0.5O2 with (001) faces, 4 layers of cations thick, bare. What changes is the strain.", "A free film of monoclinic (P2₁/c) Hf0.5Zr0.5O2 with (001) faces, with its lattice free, bare. What changes is the thickness.", "A free film of a compound in the phase monoclinic (P2₁/c) with (001) faces, 4 layers of cations thick, with its lattice free, bare. What changes is the compound.", "A free film of Hf0.5Zr0.5O2 with faces that come from the fluorite cube's {100}, 4 layers of cations thick, with its lattice free, bare. What changes is the phase and its face."], "method": "Plane-wave PAW DFT in VASP 6.6.1, with static nuclei and a 600 eV cutoff, on a neutral periodic film of Hf4Zr4O16 with 14 Å of vacuum and a dipole correction. It was cut from the crystal's r²SCAN+rVV10 structure (indexed on a cell of 5.109, 5.208 and 5.269 Å at 90.0°, 99.2° and 90.0°), with a face of 5.109 × 5.208 Å at 90.0°. Hf and Zr fill alternate planes, which cross the film. Energies are on a 2×2 k-mesh that is shifted off Γ. Levels are on a 2×2 one with Γ, which can miss a band's edge, and so are HSE06's energies, as differences from r²SCAN+rVV10's. One-shot HSE06 is HSE06's energy and levels on r²SCAN+rVV10's orbitals, without self-consistency. There is no vibrational energy, substrate or electrode. It began as the film that was found at that lattice with the help of the learned potential PET-MAD, whose search is in its own record, and r²SCAN+rVV10 then relaxed its atoms and its face's cell, with steps from PET-MAD. Areas are those before that, and its bonds are compared with the crystal's with that strain undone. Every atom was free, with no symmetry. The other functionals' values are single points on that structure and on its crystal's. By our own marks, a film keeps its phase if at most a twentieth of its middle layers' bonds break, as few are new, and as vectors they lie within 0.42 Å of the crystal's on average. A bond that moves by over 1.2 Å counts as broken.", "known_errors": ["r²SCAN+rVV10's bare surface energies, as means over Wulff shapes, against 17 measured on oxides, nearly all by calorimetry on powders: 28% off on average (our mark is 25%), and 7 are too large in size; the changes between them are 79% off (mark 50%), and 37 of 49 go the right way. This missed our marks. The measurements disagree too: monoclinic ZrO2 has 3.45 J/m² by its heat of solution (Radha et al., 2009), and 1.93 by that of adsorbing water (Drazin and Castro, 2015).", "r²SCAN+rVV10's shifts of the outer atoms, against 18 from diffraction on TiO2, Al2O3, MgO and ZnO: 64% off on average (our mark is 40%), and 12 are too large in size; 16 of 18 have the right sign. This missed our marks.", "The crystals' ionisation energies in HSE06, one-shot or self-consistent, against 9 from photoemission on oxides and GaN: 7% off on average (our mark is 10%), and 3 are too large in size; the changes between them are 71% off (mark 50%), and 24 of 27 go the right way. This missed our marks.", "A search with twice the effort, from another seed, found a lower form, by over 0.02 J/m², in 0 of 40 bare films that keep their phase. The largest gain was 0.00 J/m², or 0% of their mean surface energy.", "The records give the forms so found, but a film with no such start may have missed as much.", "In PBEsol, Quantum ESPRESSO's energies for each area differ from VASP's by 1.1% on average, in 82 of our bare films.", "On average over the 306 of our bare Hf0.5Zr0.5O2 films that had both, one-shot HSE06 differs from self-consistent HSE06 by 0.2% in the energy for each area, +0.05 eV (+0.6%) in the ionisation energy and +0.13 eV (+2.4%) in the gap."], "doubts": ["Some of these results are doubtful; see the notes after them."], "thickness_at_the_crystal's_density_nm": 1.04, "r²SCAN+rVV10_phase": "Of the 42 bonds that its middle has as cut, it has broken 4, and it has made 2 new. As vectors they lie 0.62 Å from the crystal's. The coordination there is 6.2. So it has left its phase, as it was cut. Of the compound's crystals that we calculated, each turned and strained to fit, the nearest to its middle is tetragonal (P4₂/nmc), with the atoms a root-mean-square 0.22 Å off, and the next is non-polar orthorhombic (Pbcn), at 0.43 Å. That is no close fit.", "energies": {"about": "The film's energy over that of its crystal, for the area of its two faces, so it's their mean.", "excess_energy_J_per_m2": {"r²SCAN+rVV10": 1.307, "r²SCAN": 1.08, "PBEsol": 1.014, "LDA": 1.251, "one-shot HSE06": 0.933, "HSE06": 0.933, "spread_as_percent_of_the_main_value": 29}, "the_compound's_usual_phase": "monoclinic (P2₁/c)", "the_film's_energy_over_that_phase's_crystal_meV_per_cation": {"r²SCAN+rVV10": 543.0, "r²SCAN": 448.5, "PBEsol": 420.9, "LDA": 519.5, "one-shot HSE06": 387.5, "HSE06": 387.5}, "its_own_crystal's_part_of_that_meV_per_cation": {"r²SCAN+rVV10": 0.4, "r²SCAN": 0.3, "PBEsol": 0.1, "LDA": 0.3, "one-shot HSE06": 0.1, "HSE06": 0.1}}, "r²SCAN+rVV10_stress": {"principal_strains_percent": [6.52, -8.39], "energy_gained_by_freeing_the_lattice_meV_per_cation": 242.6}, "levels_eV": {"the_top's_vacuum_over_the_bottom's": {"r²SCAN+rVV10": 0.0, "r²SCAN": 0.0, "PBEsol": 0.0, "LDA": 0.0, "HSE06": 0.0}, "about_the_edges": "Against the vacuum beside each face. The film's own edges are its last filled and first empty levels, wherever in the film they lie.", "the_film's_own_edges": {"r²SCAN+rVV10": {"top": {"ionisation_energy": 8.43, "electron_affinity": 3.51}, "bottom": {"ionisation_energy": 8.43, "electron_affinity": 3.51}, "gap": 4.92}, "one-shot HSE06": {"top": {"ionisation_energy": 9.21, "electron_affinity": 3.02}, "bottom": {"ionisation_energy": 9.21, "electron_affinity": 3.02}, "gap": 6.2}, "HSE06": {"top": {"ionisation_energy": 9.2, "electron_affinity": 3.12}, "bottom": {"ionisation_energy": 9.2, "electron_affinity": 3.12}, "gap": 6.08}}}, "r²SCAN+rVV10_structure": {"about": "Coordinations are Hoppe's effective ones, with their weighted bond lengths. An anion's charge is Bader's, with its hydrogens'. A face's anions are those down to 1.2 Å under its outer layer of cations.", "space_group_within_0.05_A": "P-1", "its_cut_leaves_two_like_faces": true, "the_crystal": {"coordination": 6.7, "bond_A": 2.134, "bader_charge_e": 2.66, "anions": ["4 O on 3 cations at 2.09 Å, -1.31 e", "4 O on 4 cations at 2.20 Å, -1.36 e"]}, "layers_of_cations_from_the_top": {"coordination": [5.1, 6.2, 6.2, 5.1], "bond_A": [2.066, 2.109, 2.109, 2.066], "bader_charge_e": [2.61, 2.64, 2.64, 2.61]}, "spacings_between_them_A": [2.426, 2.878, 2.426], "their_changes_from_the_crystal's_percent": [-6.7, 10.6, -6.7], "each_face's_anions_and_any_foreign_ones_inside": {"top": ["2 O on 2 cations at 1.97 Å, -1.24 e", "2 O on 4 cations at 2.22 Å, -1.37 e"], "bottom": ["2 O on 2 cations at 1.97 Å, -1.24 e", "2 O on 4 cations at 2.22 Å, -1.37 e"]}, "cell_A": [[5.11, -0.377, 0.0], [-0.385, 5.109, 0.0], [0.0, 0.0, 23.8]], "fractional_positions": {"O": "0.1004 0.3292 0.7064; 0.5988 0.8207 0.7064; 0.1024 0.8273 0.6294; 0.5970 0.3222 0.6291; 0.1049 0.3243 0.5944; 0.5991 0.8203 0.5943; 0.1621 0.7657 0.5182; 0.6607 0.2599 0.5174; 0.2017 0.2263 0.4825; 0.7002 0.7206 0.4818; 0.2633 0.6660 0.4057; 0.7575 0.1619 0.4056; 0.2654 0.1641 0.3709; 0.7600 0.6590 0.3706; 0.2636 0.6656 0.2936; 0.7620 0.1570 0.2936", "Zr": "0.8499 0.0747 0.6637; 0.8469 0.5757 0.5600; 0.0154 0.9105 0.4400; 0.0125 0.4115 0.3363", "Hf": "0.3495 0.5750 0.6611; 0.3480 0.0780 0.5609; 0.5144 0.4083 0.4391; 0.5129 0.9112 0.3389"}}, "notes_on_the_results": {"doubts": ["This film has left the phase that it was cut from, so its values are those of what it became, and its energy for each area isn't that phase's surface energy. "]}, "run_times": ["a crystal's r²SCAN+rVV10 relaxation in VASP, with steps from PET-MAD, 6 runs (12 to 24 atoms): 246 to 776 s each on 16 vCPUs (AMD EPYC, Intel Xeon).", "a search of the faces with the learned potential PET-MAD, 2 runs (24 atoms): 101 to 379 s each on 16 vCPUs (AMD EPYC, Intel Xeon).", "a film's r²SCAN+rVV10 relaxation in VASP, with steps from PET-MAD, 2 runs (24 atoms): 260 to 1,728 s each on 16 vCPUs (AMD EPYC, Intel Xeon).", "relaxations with the learned potential PET-MAD (24 atoms): 19 s on 8 vCPUs (AMD EPYC).", "a film's single points in VASP, in r²SCAN+rVV10, r²SCAN, PBEsol and the LDA, with Bader's charges by critic2 (24 atoms): 246 s on 16 vCPUs (Intel Xeon).", "a film's one-shot HSE06 single point in VASP, after one in r²SCAN+rVV10 (24 atoms): 176 s on 16 vCPUs (Intel Xeon).", "a film's HSE06 single point in VASP, after one in r²SCAN+rVV10 (24 atoms): 1,130 s on 16 vCPUs (AMD EPYC).", "a crystal's single points in VASP, in r²SCAN+rVV10, r²SCAN, PBEsol and the LDA, with Bader's charges by critic2 (12 atoms): 230 s on 8 vCPUs (AMD EPYC).", "a crystal's one-shot HSE06 single point in VASP, after one in r²SCAN+rVV10, 3 runs (12 atoms): 151 to 210 s each on 8 vCPUs (AMD EPYC).", "a crystal's HSE06 single point in VASP, after one in r²SCAN+rVV10 (12 atoms): 619 s on 16 vCPUs (Intel Xeon).", "a crystal's single points in VASP, in r²SCAN+rVV10, r²SCAN, PBEsol and the LDA, with Bader's charges by critic2, 2 runs (12 atoms): 261 to 322 s each on 16 vCPUs (AMD EPYC).", "a crystal's HSE06 single point in VASP, after one in r²SCAN+rVV10, 2 runs (12 atoms): 861 to 929 s each on 32 vCPUs (AMD EPYC)."]}